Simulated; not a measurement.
{"formula": "RbTlF4", "space_group": "Pbcm", "property": "dielectric response", "method": {"name": "r²SCAN perturbation theory, at 0 K", "program": "dft", "known_error": "In our tests against measurements, in r²SCAN, electronic permittivities of main-group and closed-shell compounds were typically 4% too high (65 crystals), and static ones under 20 were 4% off (85, mostly measured at room temperature)."}, "notes": ["The indices and the reflectance, at normal incidence, hold well below the gap and above the vibrations, and the polarisability is by Clausius and Mossotti's relation. A single permittivity is a mean over directions, and the single index and the reflectance follow from the mean electronic permittivity. The principal indices are listed lowest first, and the birefringence is their spread.", "Tensors have x along a and y in the plane of a and b, and a Born tensor is that of the atom at its site's listed position, with a row for each direction of the field. An element's sites are numbered in the structure's order.", "The listed frequencies are harmonic, at Γ and transverse, with each degenerate set given once, and a negative one is imaginary. Stability away from Γ wasn't calculated.", "The values leave out spin–orbit coupling.", "The remaining notes are on the crystal's structure and ground state.", "The crystal's relaxation began in space group Pca2_1 with 24 atoms in the primitive cell, and ended within 0.03 Å of the higher symmetry of space group Pbcm.", "The gap of a halide in r²SCAN is typically 25 to 35% too narrow, by our tests."], "caution": "Some of these results are doubtful; see the notes after them.", "structure": {"cell": {"a": 6.226, "b": 8.295, "c": 8.429}, "sites": [["Rb", "4d", 0.4841, 0.1892, 0.25], ["Tl", "4a", 0, 0, 0], ["F", "4c", 0.1417, 0.25, 0], ["F", "4d", 0.1132, 0.5258, 0.25], ["F", "8e", 0.3017, 0.5772, 0.5671]], "relaxed_in": "r²SCAN", "starting_structure": "a calculated one from the Materials Project"}, "values": {"static_permittivity": 8.7, "electronic_permittivity": 2.37, "ionic_permittivity": 6.33, "refractive_index": 1.54, "principal_refractive_indices": [1.534, 1.538, 1.546], "birefringence": 0.012, "reflectance_below_the_gap": 0.045, "electronic_polarisability_Å3_per_formula_unit": 8.15, "static_permittivity_tensor": [[5.95, 0, 0], [0, 10.3, 0], [0, 0, 9.82]], "electronic_permittivity_tensor": [[2.35, 0, 0], [0, 2.37, 0], [0, 0, 2.39]], "born_charges_e": [{"site": "Rb", "mean": 1.27, "tensor": [[1.37, 0.18, 0], [0.05, 1.2, 0], [0, 0, 1.24]]}, {"site": "Tl", "mean": 3.17, "tensor": [[2.81, 0.03, 0.05], [0.26, 3.31, 0.01], [-0.18, 0.05, 3.38]]}, {"site": "F1", "mean": -1.21, "tensor": [[-0.87, 0, 0], [0, -1.99, 0.03], [0, 0.01, -0.75]]}, {"site": "F2", "mean": -1.21, "tensor": [[-0.83, -0.05, 0], [-0.05, -0.71, 0], [0, 0, -2.08]]}, {"site": "F3", "mean": -1.01, "tensor": [[-1.24, -0.15, -0.2], [-0.2, -0.91, -0.02], [-0.21, -0.04, -0.89]]}], "infrared_active_frequencies_cm-1": [37, 41, 52, 62, 65, 70, 77, 80, 96, 98, 103, 105, 112, 125, 126, 128, 132, 136, 171, 199, 201, 244, 244, 249, 364, 366, 394, 485, 495, 497], "permittivity_that_each_adds": [0.88, 0.23, 0.37, 0.0, 0.39, 0.06, 0.04, 0.08, 0.17, 0.01, 0.33, 0.17, 0.08, 0.0, 0.24, 1.19, 0.31, 1.0, 0.0, 0.01, 0.0, 0.01, 0.01, 0.19, 0.0, 0.22, 0.22, 0.01, 0.01, 0.11], "other_optical_frequencies_cm-1": [-21, 39, 53, 53, 57, 69, 77, 78, 81, 93, 97, 99, 106, 117, 120, 120, 124, 141, 143, 146, 146, 151, 176, 177, 220, 221, 227, 227, 237, 312, 346, 347, 359, 393, 461, 477, 488, 489, 497], "highest_polar_longitudinal_frequency_cm-1": 533}, "ground_state": {"method": "r²SCAN", "program": "dft", "energy_above_hull_meV_per_atom": 0, "magnetic_order": "none"}, "notes_on_the_results": {"notes": ["Of the 6.33 that the ions add to the mean permittivity, 1.19 comes from the vibration at 128 cm⁻¹ (kinetic energy 85% F and 14% Tl), 1.00 from that at 136 cm⁻¹ (73% F, 14% Tl and 13% Rb) and 0.88 from that at 37 cm⁻¹ (43% Tl, 29% Rb and 28% F).", "The lowest optical vibration's kinetic energy is 91% F, and the highest one's 100% F.", "The lowest frequency is too near zero to tell whether the crystal would distort, since for such a vibration a real one under 28 cm⁻¹ can't be told from an imaginary one.", "By site, the lowest vibration's kinetic energy is 56% F2 and 34% F1.", "The structure's symmetry forbids piezoelectricity.", "The remaining notes are on the crystal's structure and ground state.", "Learned potentials relaxed some other structures of this formula and put them higher, and DFT didn't calculate them, so one may still be lower."]}, "run_times": {"this_property": ["r²SCAN DFPT Γ-point phonons, permittivity and Born charges with their ground state (24 atoms, 24 k-points, further k-points of its own for the field's response): 93 s on 16 vCPUs (AMD EPYC)."]}}